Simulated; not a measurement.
{"formula": "K2AcUSe4", "space_group": "P2/m", "property": "band gap", "method": {"name": "HSE06, without phonons or spin–orbit coupling", "program": "dft", "known_error": "We have no test on such magnets, and in our tests on four magnetic dioxides of actinides HSE06 missed the measured gap by 0.3 eV on average."}, "notes": ["HSE06 with spin–orbit coupling isn't set up here for magnets.", "Spin–orbit coupling, which is left out, splits a partly filled f shell, and may change this gap markedly.", "Coordinates of k are in the reciprocal axes of the conventional cell.", "The remaining notes are on the crystal's structure and ground state.", "A partly filled 5f shell has several states in r²SCAN, and a calculation can end in one that is up to 0.1 eV per atom above the lowest, with another gap and another ranking of the magnetic orders.", "The ground state's moments on uranium are the spins alone, without the orbital moments that spin–orbit coupling brings. The real moments on uranium, and their order, may be quite different, or they may vanish.", "r²SCAN puts the filled 5f levels of uranium too high and the empty ones too low, so the real gap may be much wider than r²SCAN's.", "r²SCAN+rVV10 can choose the wrong magnetic order, or give one to a crystal that really has none."], "caution": "The crystal's structure or ground state is in some doubt; see the notes after the results.", "structure": {"cell": {"a": 7.68, "b": 4.424, "c": 7.998, "beta": 108.62}, "sites": [["K", "1a", 0, 0, 0], ["K", "1e", 0.5, 0.5, 0], ["Ac", "1f", 0, 0.5, 0.5], ["U", "1g", 0.5, 0, 0.5], ["Se", "2m", 0.2519, 0, 0.7211], ["Se", "2n", 0.2725, 0.5, 0.2851]], "relaxed_in": "r²SCAN+rVV10", "starting_structure": "a calculated one from the Alexandria database"}, "values": {"band_gap_eV": 1.14, "gap_type": "direct", "valence_top_at": "zone-boundary point k = (0.5, 0.5, −0.5)", "conduction_bottom_at": "zone-boundary point k = (0.5, 0.5, −0.5)", "least_direct_gap_eV": 1.14, "band_gap_with_spin_orbit_eV": null}, "ground_state": {"method": "r²SCAN+rVV10", "program": "dft", "energy_above_hull_meV_per_atom": 13, "band_gap_eV": 0.18, "band_gap_with_spin_orbit_eV": 0.0, "magnetic_order": "ferromagnetic", "kind_of_order_is_decided_in_this_method": false}, "notes_on_the_results": {"notes": ["Both edges belong to the majority spin.", "The remaining notes are on the crystal's structure and ground state.", "The magnetic order is undecided, since the states that were compared may fill their orbitals differently.", "The gap depends on the magnetic order: on the k-points of the final runs in r²SCAN+rVV10, an order with opposed spins at +5.1 meV per U has a gap about 0.4 eV wider than the given order's."]}, "run_times": {"this_property": ["HSE06 single point with band energies, 2 runs (8 atoms, 45 k-points, bands at 8 k-points, spin-polarised): 11 to 24 min each on 32 vCPUs (Intel Xeon).", "PBEsol+U single point, 2 runs (8 atoms, 12 k-points, spin-polarised): 13 to 36 s each on 4 vCPUs (Intel Xeon).", "PBEsol+U search for the lowest filling of the orbitals (8 atoms, 12 k-points, spin-polarised, light settings): 95 s on 4 vCPUs (Intel Xeon).", "Together these used 19 vCPU-hours."]}}